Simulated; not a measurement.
{"material": "amorphous SiO₂/largely crystalline HfO₂ with an oxide layer of Cs, at 3.6×10¹⁴ cations/cm²", "family": "thinner and thicker dipole layers between amorphous silica and largely crystalline hafnia", "design": {"dopant": "Cs", "codopant": null, "share": 50, "cations": 4}, "added_cations_1e14_per_cm2": {"Cs": 3.63}, "method": "Learned potentials made this structure. NEP89 quenched the two films, and PET-MAD relaxed them, and then, with every mass set to 25 u, melted the middle of the stack at 5000 K, held it at 3200 K for 4.5 ps, cooled it to 1400 K in 9 ps and then to 100 K, and relaxed it. r²SCAN at 500 eV (PAW, Γ point, dipole correction) then relaxed it for up to 12 steps, towards 0.12 eV/Å. Atoms tagged 0 stayed where the potentials put them, and those tagged 2 moved as one body. The undoped stacks' and crystalline oxides' values were calculated beforehand in the DFT code, with the same PAW files. A threshold shift is the vacuum step of a blank, which is the same stack with a layer of HfO₂, less this stack's. The blank's layer has as many cations as this one. What HSE06 adds to the blank is taken from a blank with eight. No cell was tested for whether bonds still join the silica to the hafnia.", "check_against_measurements": "At this dose the method failed its check. With La, Al and Y, mean shifts from the blank were 0.165 V off, where predicting no shift gives 0.166, though the three came out in the measured order. From the stack with no layer, which wasn't the check's zero, they were 0.05 V off. The measured values were interpolated or scaled from other doses, and the other elements and quantities are unchecked at this one. No measured shift was compared for Cs.", "limits": "There is no silicon channel, gate metal or fixed charge, and the layer was put at the interface by hand. The potentials have no explicit long-range electrostatics. PET-MAD's energies favour large dipoles more than r²SCAN's do, so it probably exaggerates differences between layers. The slab's free faces can set its gap. The melt's height is fixed by an assumed volume for each oxide, which the added thickness mostly repeats.", "note": "This is one small glass. Its step scatters from glass to glass by 0.6 to 1.2 V, depending on the layer, so only the mean of many is a prediction. A state's shares are as the DFT code divides it among the atoms, and another division would give other shares.", "zero_of_the_shifts": "The blank only adds HfO₂ to HfO₂, which should shift nothing, yet its vacuum step lies 0.21 ± 0.05 V from that of the stack with no layer, for an unknown cause. So the zero of these shifts is unsure by about that much, and those from the blank were mostly more negative than the measured ones.", "threshold_shift_of_all_cells_V": {"mean": -1.535, "standard_error": 0.116, "cells": 126, "mean_from_the_stack_with_no_layer": -1.317}, "r2SCAN": {"vacuum_step_hafnia_less_silica_eV": 1.366, "slab_gap_eV": 2.52, "highest_filled_state_shares": {"O": 0.96, "Si": 0.0, "Hf": 0.04, "Cs": 0.0}, "lowest_empty_state_shares": {"O": 0.6, "Si": 0.38, "Hf": 0.0, "Cs": 0.02}, "threshold_shift_V": -2.788, "largest_force_left_eV_per_angstrom": 0.089, "dopants": {"Cs": {"effective_coordination_number": 5.84, "oxygen_bond_angstrom": 3.04, "share_of_its_oxygens_on_Si": 0.95, "share_of_its_oxygens_on_Hf": 0.27}}, "Si_O_Si_bridges": 43, "oxygens_on_one_Si": 10, "O_O_bonds": 0}, "HSE06_on_that_structure": {"vacuum_step_hafnia_less_silica_eV": 1.303, "slab_gap_eV": 3.488}, "structure_from_the_learned_potentials": {"cell_angstrom": [10.5, 10.5, 28.0], "elements": "O Si Si Si O O O Si O O O O O O O Si O O Si Si O O Si O O Si O O Si O Si O Si O Si O O O Si O O O O O Si Si O O O Si O O O O Si O O Si O O O O O Si O Si O Si Si Si O O O O Hf O O O Hf Hf O Hf O Hf Hf O O Hf O O O O Hf O O O O Hf Hf O O O Hf O O Hf O O O O Hf O Hf Hf O O Hf Hf Hf O O O O O O O O O Hf O O Hf Hf Hf Hf O O O O Hf O O O O Cs Cs Cs O O Cs", "tags": "000101011001010100111011011100010111100000010000100101010111101011000101121212111112222212121112122222221121222112121211212212111121221211222111111111", "positions_angstrom": [[7.743, 0.365, 5.368], [9.655, 6.299, 7.987], [7.18, 1.645, 6.243], [8.483, 7.27, 10.855], [1.966, 5.513, 5.57], [2.476, 3.324, 9.486], [10.245, 7.582, 7.202], [2.818, 9.515, 10.04], [2.922, 0.657, 10.247], [6.762, 8.245, 5.174], [7.498, 1.3, 7.821], [1.591, 9.002, 10.991], [8.402, 5.485, 7.337], [0.272, 5.994, 13.911], [0.429, 5.288, 7.909], [0.369, 1.679, 12.52], [3.124, 0.401, 6.595], [3.268, 7.054, 7.333], [9.11, 5.96, 13.77], [4.16, 6.798, 13.546], [4.742, 6.38, 9.513], [9.973, 4.476, 5.617], [5.243, 7.456, 10.656], [1.974, 7.779, 15.401], [5.882, 6.712, 7.161], [8.37, 2.9, 13.795], [9.426, 8.556, 11.153], [7.235, 10.292, 9.903], [1.796, 0.036, 7.465], [5.55, 1.588, 6.044], [4.544, 6.226, 7.919], [0.492, 8.459, 13.308], [3.195, 3.532, 8.011], [9.192, 6.569, 9.528], [2.279, 1.717, 15.143], [1.412, 1.78, 13.722], [3.358, 2.885, 15.002], [1.057, 1.199, 8.359], [6.973, 10.341, 8.37], [4.412, 6.795, 5.035], [4.245, 4.676, 7.537], [9.366, 8.758, 5.183], [4.045, 2.17, 8.12], [6.89, 7.55, 10.581], [7.913, 9.271, 5.763], [8.308, 4.665, 5.939], [7.144, 5.593, 5.136], [2.264, 9.379, 8.51], [3.067, 0.299, 15.022], [2.872, 6.86, 5.755], [5.365, 10.351, 8.012], [4.971, 6.828, 12.108], [7.734, 9.245, 7.412], [4.22, 8.745, 10.4], [6.051, 6.814, 5.55], [0.931, 2.142, 11.031], [7.751, 3.126, 5.913], [0.236, 9.162, 11.893], [10.348, 0.18, 12.244], [8.556, 6.993, 14.836], [2.577, 6.884, 13.05], [1.903, 3.441, 6.999], [8.713, 6.3, 12.161], [0.908, 4.65, 6.476], [4.536, 8.12, 14.396], [1.32, 7.254, 14.017], [0.64, 10.018, 6.494], [0.274, 8.526, 6.002], [4.538, 0.976, 7.162], [1.838, 1.791, 9.74], [1.712, 7.989, 5.365], [9.655, 2.682, 12.74], [7.416, 8.76, 16.507], [2.128, 5.819, 21.144], [1.896, 2.182, 18.47], [10.101, 2.324, 20.938], [8.716, 0.257, 18.03], [2.128, 9.319, 21.147], [5.111, 2.197, 18.769], [1.666, 7.146, 17.52], [2.291, 5.475, 16.618], [9.633, 4.968, 18.893], [1.444, 1.842, 16.537], [3.594, 9.318, 22.544], [6.258, 0.575, 21.443], [7.374, 2.326, 21.145], [4.846, 5.824, 20.96], [6.258, 7.573, 21.443], [4.329, 5.397, 14.276], [4.889, 0.572, 22.917], [7.804, 5.92, 18.178], [7.704, 4.075, 22.961], [7.057, 9.443, 18.295], [8.989, 3.327, 18.131], [0.943, 3.919, 19.255], [7.371, 9.324, 21.148], [3.559, 7.168, 18.564], [3.594, 2.318, 22.545], [8.851, 2.323, 22.525], [10.143, 7.573, 22.892], [7.703, 0.576, 22.96], [10.099, 5.822, 20.938], [3.593, 5.818, 22.542], [4.846, 9.324, 20.961], [0.899, 7.737, 19.338], [3.587, 9.156, 15.858], [2.446, 7.568, 22.961], [8.608, 8.297, 18.831], [2.446, 4.068, 22.96], [4.889, 7.57, 22.918], [1.014, 0.568, 21.425], [3.606, 3.255, 17.865], [10.288, 9.417, 18.745], [1.014, 4.068, 21.423], [5.34, 5.491, 16.886], [2.446, 0.568, 22.965], [8.734, 7.314, 16.853], [8.851, 5.822, 22.525], [3.821, 4.513, 16.108], [3.479, 0.886, 18.902], [10.144, 4.07, 22.893], [6.124, 0.466, 19.356], [10.141, 0.573, 22.893], [4.889, 4.072, 22.919], [5.978, 7.894, 19.285], [4.847, 2.325, 20.962], [8.705, 2.062, 15.151], [10.423, 8.469, 16.969], [3.955, 9.114, 18.961], [2.428, 9.165, 17.535], [2.129, 2.317, 21.147], [5.768, 5.906, 18.677], [1.013, 7.569, 21.423], [8.85, 9.322, 22.525], [8.244, 1.933, 17.073], [7.373, 5.824, 21.146], [10.35, 5.982, 17.435], [6.321, 2.036, 17.176], [7.704, 7.573, 22.959], [6.258, 4.074, 21.444], [10.099, 9.323, 20.938], [8.535, 4.503, 14.087], [5.002, 9.449, 17.3], [0.849, 0.601, 19.272], [7.986, 2.616, 10.279], [7.221, 9.81, 13.626], [1.12, 5.33, 11.05], [5.996, 4.015, 19.352], [7.057, 2.449, 13.068], [4.478, 3.036, 12.391]]}, "structure_after_r2SCAN": {"cell_angstrom": [10.5, 10.5, 28.0], "elements": "O Si Si Si O O O Si O O O O O O O Si O O Si Si O O Si O O Si O O Si O Si O Si O Si O O O Si O O O O O Si Si O O O Si O O O O Si O O Si O O O O O Si O Si O Si Si Si O O O O Hf O O O Hf Hf O Hf O Hf Hf O O Hf O O O O Hf O O O O Hf Hf O O O Hf O O Hf O O O O Hf O Hf Hf O O Hf Hf Hf O O O O O O O O O Hf O O Hf Hf Hf Hf O O O O Hf O O O O Cs Cs Cs O O Cs", "tags": "000101011001010100111011011100010111100000010000100101010111101011000101121212111112222212121112122222221121222112121211212212111121221211222111111111", "positions_angstrom": [[7.743, 0.365, 5.368], [9.655, 6.299, 7.987], [7.18, 1.645, 6.243], [8.354, 7.324, 10.762], [1.966, 5.513, 5.57], [2.467, 3.351, 9.472], [10.245, 7.582, 7.202], [2.718, 9.58, 10.066], [2.846, 0.718, 10.264], [6.762, 8.245, 5.174], [7.498, 1.3, 7.821], [1.424, 9.132, 10.937], [8.402, 5.485, 7.337], [0.059, 6.161, 13.788], [0.429, 5.288, 7.909], [0.095, 1.788, 12.362], [3.124, 0.401, 6.595], [3.268, 7.054, 7.333], [8.901, 6.091, 13.67], [3.895, 6.961, 13.456], [4.669, 6.408, 9.505], [9.973, 4.476, 5.617], [5.128, 7.512, 10.643], [1.684, 7.965, 15.254], [5.882, 6.712, 7.161], [8.137, 3.055, 13.621], [9.29, 8.613, 10.977], [7.215, 10.302, 9.898], [1.796, 0.036, 7.465], [5.55, 1.588, 6.044], [4.544, 6.226, 7.919], [0.212, 8.65, 13.203], [3.195, 3.532, 8.011], [9.115, 6.577, 9.482], [1.949, 1.866, 15.007], [1.076, 1.845, 13.597], [2.962, 3.085, 14.832], [1.057, 1.199, 8.359], [6.973, 10.341, 8.37], [4.412, 6.795, 5.035], [4.245, 4.676, 7.537], [9.366, 8.758, 5.183], [4.045, 2.17, 8.12], [6.764, 7.596, 10.494], [7.913, 9.271, 5.763], [8.308, 4.665, 5.939], [7.144, 5.593, 5.136], [2.264, 9.379, 8.51], [2.812, 0.494, 14.854], [2.872, 6.86, 5.755], [5.365, 10.351, 8.012], [4.824, 6.907, 12.084], [7.734, 9.245, 7.412], [4.108, 8.8, 10.406], [6.051, 6.814, 5.55], [0.788, 2.252, 10.927], [7.751, 3.126, 5.913], [0.021, 9.3, 11.759], [10.055, 0.315, 12.0], [8.277, 7.167, 14.64], [2.335, 7.13, 12.878], [1.903, 3.441, 6.999], [8.549, 6.349, 12.044], [0.908, 4.65, 6.476], [4.27, 8.284, 14.291], [1.073, 7.444, 13.871], [0.64, 10.018, 6.494], [0.274, 8.526, 6.002], [4.538, 0.976, 7.162], [1.776, 1.842, 9.731], [1.712, 7.989, 5.365], [9.404, 2.832, 12.532], [6.996, 8.924, 16.305], [1.679, 6.037, 20.936], [1.475, 2.384, 18.31], [9.652, 2.542, 20.729], [8.284, 0.466, 17.825], [1.68, 9.538, 20.938], [4.709, 2.407, 18.574], [1.281, 7.368, 17.355], [1.87, 5.675, 16.443], [9.206, 5.166, 18.693], [1.082, 1.979, 16.37], [3.145, 9.536, 22.336], [5.81, 0.793, 21.234], [6.925, 2.544, 20.936], [4.397, 6.042, 20.752], [5.81, 7.791, 21.234], [3.95, 5.537, 14.144], [4.44, 0.79, 22.708], [7.393, 6.124, 17.964], [7.256, 4.293, 22.753], [6.64, 9.642, 18.097], [8.579, 3.549, 17.843], [0.506, 4.127, 19.042], [6.922, 9.543, 20.939], [3.138, 7.432, 18.372], [3.145, 2.536, 22.336], [8.402, 2.541, 22.317], [9.694, 7.792, 22.683], [7.254, 0.794, 22.752], [9.651, 6.04, 20.729], [3.144, 6.036, 22.334], [4.397, 9.542, 20.753], [0.474, 7.968, 19.134], [3.262, 9.346, 15.714], [1.997, 7.786, 22.752], [8.204, 8.498, 18.612], [1.997, 4.286, 22.752], [4.441, 7.788, 22.709], [0.565, 0.786, 21.217], [3.186, 3.444, 17.69], [9.873, 9.634, 18.537], [0.565, 4.286, 21.214], [4.888, 5.736, 16.719], [1.997, 0.786, 22.757], [8.354, 7.522, 16.678], [8.402, 6.04, 22.316], [3.394, 4.696, 15.99], [3.065, 1.091, 18.733], [9.696, 4.288, 22.685], [5.683, 0.661, 19.145], [9.693, 0.791, 22.684], [4.441, 4.29, 22.71], [5.571, 8.11, 19.084], [4.398, 2.543, 20.753], [8.379, 2.133, 14.93], [10.031, 8.692, 16.752], [3.536, 9.392, 18.792], [2.035, 9.409, 17.332], [1.68, 2.535, 20.938], [5.38, 6.122, 18.496], [0.565, 7.787, 21.214], [8.401, 9.541, 22.316], [7.837, 2.121, 16.848], [6.924, 6.042, 20.937], [9.952, 6.202, 17.275], [5.916, 2.254, 16.956], [7.255, 7.791, 22.751], [5.81, 4.292, 21.235], [9.65, 9.541, 20.729], [8.374, 4.623, 14.02], [4.624, 9.693, 17.133], [0.416, 0.819, 19.061], [7.65, 2.864, 10.169], [6.988, 9.914, 13.527], [0.978, 5.292, 11.108], [5.574, 4.221, 19.138], [6.821, 2.715, 12.834], [4.228, 3.185, 12.352]]}, "run_times": ["melt and quench of 2 cells with the learned potential PET-MAD, 64 runs (150 atoms): 2,106 to 4,467 s each on 4 vCPUs (AMD EPYC, Intel Xeon).", "r²SCAN relaxation, 127 runs (150 atoms): 109 to 1,030 s each on 16 vCPUs (AMD EPYC, Intel Xeon).", "HSE06 single point, 4 runs (150 atoms): 405 to 669 s each on 16 vCPUs (AMD EPYC, Intel Xeon)."]}